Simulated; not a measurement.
{"material": "Ca2Ni3Ge2", "space_group": "Pmma (51)", "method": "Plane-wave PAW DFT in our DFT code, on a perfect, fully ordered crystal, which may really be disordered, or stable only at another pressure or temperature. The main method, r²SCAN, relaxed it at 0 K within its space group, and searched its primitive cell for a lower electronic or magnetic state. Its Fermi surface is in r²SCAN, PBEsol, LAK (the meta-GGA of Lebeda, Aschebrock and Kümmel), HSE06 and r²SCAN with spin–orbit coupling, all from that structure and any moments, with no further search. Spin–orbit coupling is left out unless it's named. The interpolated bands were cut into sheets at a row of energies, for a thermal mean at 295 K, and Chambers's formula was summed over the electrons' semiclassical orbits on them, without magnetic breakdown. Except in any section on phonons, the scattering isn't calculated. Every state is assumed to have either the same mean free path λ or the same relaxation time, whose size then cancels from the weak-field Hall coefficient. In r²SCAN with spin–orbit coupling the sheets are the program's coarser ones, since the run with the usual ones failed. The Hall tensors for assumed scattering in r²SCAN with spin–orbit coupling, at 295 K, and any bands' parts of them, come instead from further runs, in which our own code summed the weak-field limit of Chambers's formula over the sheets' triangles, with no orbits. Those sheets were cut at the usual accuracy, though in r²SCAN with spin–orbit coupling without the program's optional refinement.", "definitions": "The Hall tensor R is that of E = (R B) × J, and is negative for electrons. Its mean is a third of its trace. The Hall density is 1/|eR|, from that mean, and counts the carriers only for a single round pocket. ρλ is the resistivity times an equal path, and its mean is that of the mean conductivity. The Hall mobility is the size of the mean R over the mean resistivity, so in an anisotropic metal it mixes directions. It's left out where the anisotropy is extreme, or puts it above the mobility for every choice of axes. The ballistic conductance is per area of the named plane. x lies along a, y in the plane of a and b, and z at right angles to both.", "tests": "Our tests, as shares of a Hall tensor's largest component (or of 0.5e-10 m³/C, if that is more), for assumed scattering: in the main method, finer meshes and sheets moved about 4,000 metals' tensors at 0 K by a median 0.3%, about one in 100 by over 10%, and the worst by 56%. Our own sum over the triangles stands in for the orbits where the usual sheets failed, where ρλ differs over tenfold between directions, or where the tensors at 0 and 295 K lie very far apart. In PBEsol, VASP with BoltzTraP2 repeated 131 cells of up to 8 atoms within a median 2.5% for equal paths and 5% for equal times, though a tenth were over about 20% off, and the worst 73%. The finer settings moved the mean transverse magnetoresistance at 100 T nm by a median 0.3% of itself and up to 20%, where it's over 0.001%. HSE06's k-mesh is twice as coarse as the others', and neither it nor the phonons' meshes were tested.", "lab_check": "Our Hall coefficients missed their lab check, which was fixed beforehand for equal paths. In 15 nonmagnetic compounds at room temperature, two of them silicides and none an aluminide, the main method's differed from the measured ones by a median 59%, with one sign wrong, and 5 of 14 elements' signs were wrong too. For equal times the compounds' differed by 57%, with no sign wrong. With the phonons' own scattering they differed by 39%, with no sign wrong, in the 14 that gave a value. Most of the measurements are of films or were read off figures, and three doubtful ones were left out. Other studies of three of our worst misses, which we looked for only afterwards, differ from those used by up to tenfold and lie nearer to ours, so these figures may overstate our errors up to twofold.", "doubts": ["Some of these results are doubtful; see the notes after them."], "with_the_phonons'_scattering": "Its phonons weren't calculated, so its stability is unchecked too.", "Hall_coefficient_at_295_K_for_assumed_scattering_1e-10_m3_C": {"r²SCAN": {"equal_mean_free_paths": {"field along a": -3.41, "field along b": 7.15, "field along c": 2.08, "mean": 1.94}, "equal_relaxation_times": {"field along a": -1.17, "field along b": 3.05, "field along c": 3.57, "mean": 1.82}}, "PBEsol": {"equal_mean_free_paths": {"field along a": -4.04, "field along b": 5.46, "field along c": 1.95, "mean": 1.12}, "equal_relaxation_times": {"field along a": -2.06, "field along b": 1.85, "field along c": 3.08, "mean": 0.957}}, "LAK": {"equal_mean_free_paths": {"field along a": -4.04, "field along b": 7.43, "field along c": 2.09, "mean": 1.83}, "equal_relaxation_times": {"field along a": -1.53, "field along b": 3.53, "field along c": 3.98, "mean": 2.0}}, "HSE06": {"equal_mean_free_paths": {"field along a": -6.08, "field along b": 4.99, "field along c": 2.87, "mean": 0.591}, "equal_relaxation_times": {"field along a": -3.95, "field along b": 1.9, "field along c": 4.85, "mean": 0.931}}, "r²SCAN with spin–orbit coupling": {"equal_mean_free_paths": {"field along a": -3.31, "field along b": 7.1, "field along c": 2.29, "mean": 2.02}, "equal_relaxation_times": {"field along a": -0.946, "field along b": 3.0, "field along c": 4.01, "mean": 2.02}}}, "its_mean_for_equal_paths": {"sign": "All 5 methods with a value have it positive, though they share that assumption.", "range_across_methods_1e-10_m3_C": 1.43, "as_percent_of_their_mean_size": 95.0}, "from_that_mean": {"r²SCAN": {"sign": "as of holes", "Hall_density_1e22_per_cm3": 3.22, "Hall_density_per_atom": 0.573, "Hall_mobility_for_each_nm_of_path_cm2_V_s": 0.975}, "PBEsol": {"sign": "as of holes", "Hall_density_1e22_per_cm3": 5.55, "Hall_density_per_atom": 0.988, "Hall_mobility_for_each_nm_of_path_cm2_V_s": 0.583}, "LAK": {"sign": "as of holes", "Hall_density_1e22_per_cm3": 3.41, "Hall_density_per_atom": 0.608, "Hall_mobility_for_each_nm_of_path_cm2_V_s": 0.894}, "r²SCAN with spin–orbit coupling": {"sign": "as of holes", "Hall_density_1e22_per_cm3": 3.08, "Hall_density_per_atom": 0.549, "Hall_mobility_for_each_nm_of_path_cm2_V_s": 0.996}}, "by_band_in_r²SCAN_for_equal_paths": {"about": "The bands near the Fermi level, upwards in energy, but for those with next to no part. Two that a screw axis sticks together on a face of the zone count as one.", "bands": [{"percent_of_the_conductivity": 58.1, "part_of_the_mean_Hall_coefficient_1e-10_m3_C": 4.08}, {"percent_of_the_conductivity": 40.9, "part_of_the_mean_Hall_coefficient_1e-10_m3_C": -1.14}, {"percent_of_the_conductivity": 1.0, "part_of_the_mean_Hall_coefficient_1e-10_m3_C": -0.999}]}, "magnetoresistance": {"about": "The rise of the resistivity in a field, in % and to no finer than 0.001, for equal paths. It depends only on the field times the path. A mean is over fields and currents along x, y and z. These values have no lab check.", "transverse_mean": {"r²SCAN": {"100 T nm": 2.4, "1000 T nm": 54.0}, "PBEsol": {"100 T nm": 2.6, "1000 T nm": 54.0}, "LAK": {"100 T nm": 2.3, "1000 T nm": 54.0}, "HSE06": {"100 T nm": 2.4, "1000 T nm": 59.0}, "r²SCAN with spin–orbit coupling": {"100 T nm": 2.4, "1000 T nm": 59.0}}, "longitudinal_mean": {"r²SCAN": {"100 T nm": 1.3, "1000 T nm": 17.0}, "PBEsol": {"100 T nm": 1.4, "1000 T nm": 18.0}, "LAK": {"100 T nm": 1.1, "1000 T nm": 16.0}, "HSE06": {"100 T nm": 1.2, "1000 T nm": 16.0}, "r²SCAN with spin–orbit coupling": {"100 T nm": 1.0, "1000 T nm": 14.0}}, "in_r²SCAN_at_100_T_nm": {"field along x": {"current along x": 0.74, "current along y": 1.7, "current along z": 4.8}, "field along y": {"current along x": 0.82, "current along y": 0.53, "current along z": 2.6}, "field along z": {"current along x": 1.9, "current along y": 2.4, "current along z": 2.5}}}, "Fermi_surface": {"r²SCAN": {"rho_lambda_1e-16_ohm_m2": {"along a": 17.7, "along b": 12.4, "along c": 74.7, "mean": 19.9}, "mean_speed_1e5_m_s": 3.48, "ballistic_conductance_1e15_S_m2": {"(001)": 0.139, "(100)": 0.377, "(010)": 0.496, "(110)": 0.488, "(101)": 0.28, "(011)": 0.442, "(111)": 0.443}}, "PBEsol": {"rho_lambda_1e-16_ohm_m2": {"along a": 17.6, "along b": 12.1, "along c": 63.0, "mean": 19.3}, "mean_speed_1e5_m_s": 3.44, "ballistic_conductance_1e15_S_m2": {"(001)": 0.157, "(100)": 0.382, "(010)": 0.506, "(110)": 0.502, "(101)": 0.292, "(011)": 0.454, "(111)": 0.458}}, "LAK": {"rho_lambda_1e-16_ohm_m2": {"along a": 17.7, "along b": 12.9, "along c": 79.3, "mean": 20.5}, "mean_speed_1e5_m_s": 3.44, "ballistic_conductance_1e15_S_m2": {"(001)": 0.134, "(100)": 0.371, "(010)": 0.478, "(110)": 0.473, "(101)": 0.275, "(011)": 0.425, "(111)": 0.429}}, "HSE06": {"rho_lambda_1e-16_ohm_m2": {"along a": 18.0, "along b": 12.9, "along c": 86.2, "mean": 20.7}, "mean_speed_1e5_m_s": 4.46, "ballistic_conductance_1e15_S_m2": {"(001)": 0.127, "(100)": 0.365, "(010)": 0.478, "(110)": 0.469, "(101)": 0.27, "(011)": 0.424, "(111)": 0.424}}, "r²SCAN with spin–orbit coupling": {"rho_lambda_1e-16_ohm_m2": {"along a": 18.4, "along b": 12.5, "along c": 75.3, "mean": 20.3}, "mean_speed_1e5_m_s": 3.4, "ballistic_conductance_1e15_S_m2": {"(001)": 0.137, "(100)": 0.361, "(010)": 0.489, "(110)": 0.481, "(101)": 0.272, "(011)": 0.436, "(111)": 0.437}}}, "at_0_K": {"Hall_coefficient_1e-10_m3_C": {"r²SCAN": {"equal_mean_free_paths": {"field along a": -3.29, "field along b": 6.81, "field along c": 1.47, "mean": 1.66}, "equal_relaxation_times": {"field along a": -0.25, "field along b": 3.73, "field along c": 3.45, "mean": 2.31}}}, "largest_change_of_a_component_with_finer_meshes_and_sheets_in_r²SCAN": {"equal_mean_free_paths": {"1e-10_m3_C": 0.14, "percent_of_the_largest_component": 2.1}, "equal_relaxation_times": {"1e-10_m3_C": 0.11, "percent_of_the_largest_component": 2.9}}}, "copper_calculated_likewise": {"Hall_coefficient_at_295_K_1e-10_m3_C": {"with_the_phonons'_scattering": {"r²SCAN": -0.399, "PBEsol": -0.389, "RPBE": -0.477}, "equal_mean_free_paths": {"r²SCAN": -0.357, "PBEsol": -0.358, "LAK": -0.35, "HSE06": -0.375}, "equal_relaxation_times": {"r²SCAN": -0.452, "PBEsol": -0.453, "LAK": -0.444, "HSE06": -0.472}}, "transverse_magnetoresistance_at_100_T_nm_percent": {"r²SCAN": 0.027, "PBEsol": 0.027, "LAK": 0.027, "HSE06": 0.028}}, "structure_in_r²SCAN": {"conventional_cell": {"lengths_A": [8.9742, 3.9761, 6.9893], "angles_deg": [90.0, 90.0, 90.0]}, "primitive_vectors_A": [[8.9742, 0.0, 0.0], [0.0, 3.9761, 0.0], [0.0, 0.0, 6.9893]], "fractional_sites": [["Ca", 0.0, 0.0, 0.0], ["Ca", 0.5, 0.0, 0.0], ["Ca", 0.25, 0.5, 0.3303], ["Ca", 0.75, 0.5, 0.6697], ["Ni", 0.25, 0.0, 0.6829], ["Ni", 0.75, 0.0, 0.3171], ["Ni", 0.0744, 0.5, 0.6525], ["Ni", 0.4256, 0.5, 0.6525], ["Ni", 0.9256, 0.5, 0.3475], ["Ni", 0.5744, 0.5, 0.3475], ["Ge", 0.0, 0.0, 0.5], ["Ge", 0.5, 0.0, 0.5], ["Ge", 0.25, 0.5, 0.896], ["Ge", 0.75, 0.5, 0.104]]}, "notes_on_the_results": {"doubts": ["In HSE06 the program warned of a possible lower state, with a gap or unpaired spins, though true metals can get that warning too. None was searched for.", "In r²SCAN its ρλ differs 6-fold between directions, so a polycrystal's Hall coefficient can lie far from this mean."]}, "run_times": ["r²SCAN relaxation of the crystal, with a search for lower electronic states, in our DFT code (14 atoms): 243 s on 32 vCPUs (AMD EPYC).", "r²SCAN Fermi sheets at 295 K, with their orbits in a magnetic field, in our DFT code (14 atoms): 369 s on 16 vCPUs (Intel Xeon).", "r²SCAN Fermi sheets at 0 K, with their orbits in a magnetic field, in our DFT code, 2 runs (14 atoms): 58 to 66 s each on 16 vCPUs (AMD EPYC, Intel Xeon).", "PBEsol Fermi sheets at 295 K, with their orbits in a magnetic field, in our DFT code (14 atoms): 340 s on 16 vCPUs (Intel Xeon).", "LAK Fermi sheets at 295 K, with their orbits in a magnetic field, in our DFT code (14 atoms): 145 s on 16 vCPUs (Intel Xeon).", "HSE06 Fermi sheets at 295 K, with their orbits in a magnetic field, in our DFT code (14 atoms): 519 s on 16 vCPUs (Intel Xeon).", "r²SCAN with spin–orbit coupling Fermi sheets at 295 K, with their orbits in a magnetic field, in our DFT code, in which at least one calculation stopped for want of memory: 269 s on 16 vCPUs (Intel Xeon).", "r²SCAN with spin–orbit coupling Fermi sheets at 295 K, with their orbits in a magnetic field, in our DFT code (14 atoms): 206 s on 16 vCPUs (Intel Xeon).", "r²SCAN with spin–orbit coupling Fermi sheets at 295 K, for the sum over their triangles, in our DFT code (14 atoms): 561 s on 16 vCPUs (AMD EPYC)."]}